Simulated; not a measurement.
{"formula": "SrCrSeO6", "space_group": "C2", "property": "electronic permittivity and Born charges", "method": {"name": "HSE06 perturbation theory, with the ions held, on the structure from r²SCAN, in its magnetic order and averaged over that order's domains", "program": "dft", "known_error": "In our tests of HSE06 on 15 magnetic insulators, beside four in which it gave no value or didn't finish, the electronic permittivity was typically 6% from the measured one, and no crystal's mean error was much over 10%, except in two compounds of Eu, whose values were 20 and 51% too high."}, "notes": ["The indices and the reflectance, at normal incidence, hold well below the gap and above the vibrations, and the polarisability is by Clausius and Mossotti's relation. A single permittivity is a mean over directions, and the single index and the reflectance follow from the mean electronic permittivity. The principal indices are listed lowest first, and the birefringence is their spread.", "Tensors have x along a and y in the plane of a and b, and a Born tensor is that of the atom at its site's listed position, with a row for each direction of the field. An element's sites are numbered in the structure's order.", "The structure's stability wasn't tested in HSE06.", "The remaining notes are on the crystal's structure and ground state.", "r²SCAN can choose the wrong magnetic order, or give one to a crystal that really has none."], "caution": "Some of these results are doubtful; see the notes after them.", "values": {"electronic_permittivity": 3.87, "refractive_index": 1.97, "principal_refractive_indices": [1.73, 2.043, 2.106], "birefringence": 0.375, "reflectance_below_the_gap": 0.106, "electronic_polarisability_Å3_per_formula_unit": 13.3, "electronic_permittivity_tensor": [[4.42, 0, 0.14], [0, 4.18, 0], [0.14, 0, 3.01]], "born_charges_e": [{"site": "Sr", "mean": 2.76, "tensor": [[2.38, 0, 0.19], [0, 2.43, 0], [0.01, 0, 3.46]]}, {"site": "Cr", "mean": 3.89, "tensor": [[5.17, 0, 0.46], [0, 4.35, 0], [0.27, 0, 2.15]]}, {"site": "Se", "mean": 4.78, "tensor": [[6.28, 0, -0.76], [0, 5.62, 0], [0.25, 0, 2.43]]}, {"site": "O1", "mean": -1.89, "tensor": [[-1.62, 0.32, -0.35], [0.17, -2.73, 0.19], [-0.48, 0.02, -1.31]]}, {"site": "O2", "mean": -1.88, "tensor": [[-2.72, 0.38, 0.53], [0.16, -1.57, 0.25], [0.21, 0.38, -1.34]]}, {"site": "O3", "mean": -1.95, "tensor": [[-2.57, -0.75, -0.13], [-0.93, -1.9, -0.55], [0.01, -0.48, -1.37]]}]}, "structure": {"cell": {"a": 5.018, "b": 8.44, "c": 5.384, "beta": 91.48}, "sites": [["Sr", "2a", 0, 0, 0], ["Cr", "2b", 0, 0.6734, 0.5], ["Se", "2b", 0, 0.33, 0.5], ["O", "4c", 0.1173, 0.4889, 0.6909], ["O", "4c", 0.1805, 0.1914, 0.6916], ["O", "4c", 0.2051, 0.8041, 0.6961]], "relaxed_in": "r²SCAN", "starting_structure": "a calculated one from the Alexandria database"}, "ground_state": {"method": "r²SCAN", "program": "dft", "energy_above_hull_meV_per_atom": 125, "magnetic_order": "antiferromagnetic"}, "notes_on_the_results": {"notes": ["Where the gap without exact exchange is narrow or closed, as it is here, HSE06's electronic permittivity can be far off.", "The remaining notes are on the crystal's structure and ground state.", "Without a U, the gap in r²SCAN of a compound with moments on an open d shell can be several times too narrow."]}, "run_times": {"this_property": ["HSE06 single point (18 atoms, 45 k-points, spin-polarised): 2.4 min on 16 vCPUs (Intel Xeon).", "HSE06 DFPT permittivity and Born charges with their ground state (18 atoms, 45 k-points, further k-points of its own for the field's response, spin-polarised): 8.2 min on 32 vCPUs (Intel Xeon).", "Together these used 5.0 vCPU-hours."]}}